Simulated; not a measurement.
{"formula": "Ti5Te", "space_group": "P-62m", "property": "a calculation that gave no result", "of": {"calculation": "magnetocrystalline anisotropy", "settings": {"functional": "r2SCAN", "self-consistent": false}}, "method": {"name": "magnetocrystalline anisotropy, for the crystal as relaxed in r²SCAN", "program": "dft"}, "caution": "The crystal's structure or ground state is in some doubt; see the notes after the results.", "structure": {"cell": {"a": 5.057, "c": 4.768}, "sites": [["Ti", "2c", "1/3", "2/3", 0], ["Ti", "3g", 0.3212, 0, 0.5], ["Te", "1a", 0, 0, 0]], "relaxed_in": "r²SCAN", "starting_structure": "a calculated one from the Open Quantum Materials Database"}, "ground_state": {"method": "r²SCAN", "program": "dft", "energy_above_hull_meV_per_atom": 151, "magnetic_order": "ferrimagnetic", "kind_of_order_is_decided_in_this_method": false}, "notes_on_the_results": {"notes": ["The anisotropy is not settled, since the spins' response to spin–orbit coupling could not be solved.", "The remaining notes are on the crystal's structure and ground state.", "The magnetic order is undecided, since the lowest states are too close to rank with confidence. DFT often gives a metal weak moments that the real one lacks, so this one's may not be real."]}, "run_times": {"this_calculation": ["r²SCAN single point with force-theorem magnetic anisotropy, stopped by an error (6 atoms, 8×8×8 k-mesh, spin-polarised): 35 s on 16 vCPUs (AMD EPYC)."]}}